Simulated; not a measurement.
{"formula": "Fe2Al3Si", "space_group": "Fd-3m", "property": "barrier to an atom's migration", "of": {"atom": "Al", "mechanism": "interstitial", "path": "the easiest"}, "method": {"name": "r²SCAN in a supercell, on paths from nudged elastic bands in the learned potential PET-OMat", "program": "The DFT code, with UPET 0.3.1 and ASE 3.30 for the paths"}, "notes": ["The barrier is the least energy, above the lowest form of one isolated interstitial, at which the hops that were found join into an endless path. The energy to make the interstitial, its binding to other defects, and zero-point motion are left out.", "The supercell has 96 atoms and repeats every 10.7 Å, with the crystal's lattice held. The interstitial is neutral, since the crystal is a metal.", "The potential's own figures, the hops' lengths and the size corrections come from structures that the learned potential PET-OMat relaxed and DFT didn't. The potential was trained on PBE.", "Each energy has its own size correction, for the strain between the defect and its periodic copies, which the potential finds in a cell of 192 atoms.", "PET-OMat takes no spins as input, and learned mostly from parallel ones.", "Fixed settings of the search for hops, unless a run says otherwise: BFGS relaxes the defect's forms to 0.015 eV/Å or for 150 steps, whichever comes first. Each hop is first relaxed halfway along, in up to 5 of the roomiest ways past the atoms in between. Only hops that may bear on a barrier, and a few more, get a band, by one of those ways. Another way gets one only if its middle lies below that band's top, so a lower way can be missed. A band starts with 5 to 9 images between its ends, and has springs of 1 eV/Å² and the improved tangent. FIRE moves it to 0.3 eV/Å or for 25 steps, and then, with its top image climbing and looser limits for the others, to 0.04 eV/Å or for 80 steps. A band that passes a resting place is split there. A top image that hasn't settled is then moved on its own, by BFGS. A hop is given up if its ends relax to other places, if over 0.12 eV/Å is left on its top image, or if an atom jumps over 2.2 Å between images. In a larger cell BFGS relaxes each form and saddle to 0.01 eV/Å or for 110 steps, with a saddle kept from moving along its band. Any band still running 120 minutes into the search is stopped, and so is any relaxation at 180 minutes.", "Fixed settings of DFT's correction of a hop: it takes up to 10 quasi-Newton steps, which start from the potential's force constants and move no atom over 0.2 Å. They end once the next is predicted to change the energy by under 0.02 eV, or 0.06 after the last that is allowed, and that change is added. A saddle whose first forces reach 0.15 eV/Å (rms) is also tested by a step off it, if any step is left.", "The remaining notes are on the crystal's structure and ground state.", "r²SCAN puts the magnetic metals Cr, Fe and Co too low in energy beside many of their compounds, so one that has been made can seem unstable, most of all where that element is among its competing phases.", "r²SCAN can give a metal moments that are too large, or that the real one lacks, and can choose the wrong order."], "structure": {"origin_choice": 2, "cell": {"a": 10.727}, "sites": [["Fe", "32e", 0.2148, 0.2148, 0.2148], ["Al", "48f", 0.4232, 0.125, 0.125], ["Si", "16c", 0, 0, 0]], "relaxed_in": "r²SCAN", "starting_structure": "a calculated one from the Materials Project"}, "values": {"barrier_eV": 1.6, "path_crosses_the_crystal": "in all three directions", "hops_calculated_in_DFT": [{"between": "two like interstitial sites", "length_Å": 4.64, "direction": "along ⟨111⟩", "saddle_above_the_lowest_form_eV": 1.6}], "neighbours_of_the_moving_atom": {"at_the_limiting_saddle": "6 Al at 2.43 Å and 6 Fe at 2.96 to 3.01 Å", "nearest_other_atom_there": "Si at 3.84 Å", "nearest_Al_there_had_they_not_moved": "2.05 to 2.09 Å"}, "size_correction_in_the_barrier_eV": -0.05, "by_the_learned_potential_alone": {"barrier_eV": 1.7, "energies_along_the_limiting_hop_without_size_correction_eV": [0.0, 0.29, 1.01, 1.5, 1.67, 1.75, 1.68, 1.51, 1.02, 0.29, 0.0], "limiting_hop_bows_by_Å": 0.0}}, "ground_state": {"method": "r²SCAN", "program": "dft", "energy_above_hull_meV_per_atom": 8, "magnetic_order": "antiferromagnetic"}, "notes_on_the_results": {"notes": ["As the potential relaxes it, without DFT, the interstitial is at (0.13, 0.63, 0.12), with 6 Al at 2.45 Å and 4 Fe at 2.85 Å.", "For the interstitial, DFT's energy is that of a structure which the potential relaxed and DFT didn't, since DFT's forces on it were already small.", "The supercell's net moment is 0.2 μB with the interstitial at rest, and 0.1 at the saddle. Each was started from one pattern of spins, and other states of the spins or orbitals, which weren't searched, could shift the barrier.", "On the potential's interstitial and saddle, r²SCAN found forces of 0.08 eV/Å (rms). Relaxing the saddle in r²SCAN moved atoms by up to 0.09 Å. That took 2 steps for the saddle.", "In the supercell the potential has 1.75 eV for the saddle that limits its own easiest path, and on the same structures, with no atom moved, a second potential, MACE-MPA-0, has 1.47 eV.", "The search follows a limited number of forms and hops, and can miss a lower path. Of 2 candidate hops, all were followed to a saddle, and 1 of those proved to be several hops in a row."]}, "run_times": {"this_property": ["The learned potential PET-OMat, relaxations and nudged elastic bands for an interstitial's hops, then single points of the smaller cell in MACE-MPA-0 (97 atoms, at least 2 paths, minima and saddles relaxed again with 193 atoms): 7.3 min on 16 vCPUs (AMD EPYC).", "The learned potential PET-OMat, finite-difference Hessian to precondition DFT's steps, 2 runs (97 atoms): 82 to 89 s each on 4 vCPUs (AMD EPYC).", "r²SCAN single point, 4 runs (97 atoms, 54 k-points, spin-polarised): 2.6 to 11 min each on 16 vCPUs (AMD EPYC), summing to 31 min.", "Together these used 10 vCPU-hours."]}}